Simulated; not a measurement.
{"series": "Trapped holes in amorphous InGaZnO₄ of low density (4.75 g/cm³)", "what_changes": "the site", "about": "These values are gathered from the members' own records, and the series may have further members that aren't given here. A pair of members is compared in the methods that have both. The methods disagree on it if two put it in opposite orders, each by more than any stated margin, and it's otherwise too close to tell if one is within that margin. Signs are counted likewise. A percentage is null where the mean size is within the margin. Agreement between methods doesn't show that they're right.", "quantities": [{"quantity": "the level (+2/0) from the conduction edge, in eV", "methods_and_checks": ["Plane-wave PAW DFT in our DFT code, in periodic amorphous cells of about 72 metal atoms that a learned potential quenched and r²SCAN relaxed. r²SCAN found the structures, and the hybrids are single points there. DD-PBE0 has 1/ε∞ of exact exchange, and HISS is a double range-separated hybrid. Each site is an O that was chosen for having the largest share of its cell's highest filled level in r²SCAN. \"HSE06, relaxed\" is no single point, but has each structure converged again in HSE06. At each charge DFT relaxed starting structures about the site. Where a first round of those gave a form of the wanted sort, with an even number of electrons, a learned potential proposed more. The lowest form of that sort was taken, which needn't be the lowest in the cell. Where hops were searched, it then settled, step by step, into any lower minimum that it reaches with its charge kept, either over less than 0.2 eV or, if that minimum is no hop away, by a way no higher than its lowest hop. The film wasn't annealed about it. No atom comes or goes, and charge 0 is the perfect film. At +2 two O are bonded, as a peroxide. The first starts lay within about 3.5 Å of the chosen O, and were followed wherever they relaxed to. At +1 one hole is trapped, within 4.2 Å of the chosen O, and may lie on other atoms. A single hole counts as trapped if two atoms have at least 0.45 of its spin in r²SCAN, by Hirshfeld's moments. r²SCAN tends to spread a hole, and to distort the film too little about it. It may find none where a hybrid would, and the hybrids' single points may bind one too weakly. That, or a missed form, would make the correlation energy U too low. So a hole was also relaxed in HSE06 directly, with the metals pushed back from one O near the defect, and the spin set there. It began from r²SCAN's lowest minimum, or from the form with no hole, and r²SCAN's starts may include its result. In \"HSE06, relaxed\", levels and comparisons between sites take the lower of the two forms, unless that hole went over 4.2 Å away. Where it's over 0.1 eV the lower, those comparisons leave out the other methods' values that involve this charge, as a film's means always do. They leave out those values in every method where HSE06's hole didn't stay at the defect, and r²SCAN's lies over 0.2 eV above one that spread or went elsewhere. A formation energy has the Fermi level at the same method's conduction edge and has Kumagai and Oba's correction for a charge's images. A level (q/q′) is the Fermi level at which those charges' lowest forms tie. Unless they say otherwise, levels are counted from the same method's conduction edge in the perfect cell, with its atoms at rest, so a positive one is in the band. The valence edge is that cell's highest filled level, and a level under it means that the holes would rather be in the band. Two charges' forms may lie at different places, and what is calculated from both then includes the energy of that move. A site that has no such form, as one that traps nothing, has no value. At 30 sites of ten such defects in three compositions, r²SCAN's search was repeated with up to twice the starts and other random shakes. Of their 55 forms, 51 kept their energy within 0.05 eV. The other four differed by 0.3 to 0.5 eV (20 to 35% of r²SCAN's mean gap), two each way, so a search can miss a lower form. In cells four times as large, relaxed again in r²SCAN at the lower cutoff and with no new search, 55 formation energies moved by 0.13 eV, and 39 levels by 0.12 (root mean squares; both about 9% of that gap). Those of charged added O, of two holes and of two trapped electrons moved by up to 0.5. One lone hole spread further there. At the same structures, 16 r²SCAN levels differed in VASP by 0.04 eV, and 47 formation energies by 0.08 (root mean squares; 3 and 6% of that gap). From each method's conduction edge, 27 two-electron levels of added O, and of N, F or Cl in an O's place, lay on average 0.60 eV higher in r²SCAN than in the RPA with G₀W₀'s edge, and 0.42 higher in HSE06 (20 and 14% of G₀W₀'s gap). DD-PBE0's and HISS's differed from the RPA's by 2 and 4% of it (root mean squares). No energy or level of this defect in an amorphous film was compared with a measurement, so those and their trends with composition are unchecked. We found no sound measured energy of a peroxide of In, Ga or Zn. In crystals, the enthalpies of making Li₂O₂, SrO₂ and BaO₂ from their metals' oxides and O₂ were compared with measured ones, at 298 K and with r²SCAN's harmonic modes. HSE06's were too high by 0.29 eV for each added O (a root mean square; 49% of their size), which misses our bar of 0.2 eV, DD-PBE0's by 49%, HISS's by 41% and r²SCAN's by 27%. HSE06's changes between metals were off by 17% of the measured changes, within our bar of 50%. In crystalline β-Ga₂O₃ a spin resonance is put down to a hole that traps itself on one O, though that is disputed. r²SCAN's search found none there, which is a miss. HSE06's direct relaxation was added after that, and so doesn't count, but traps one, with its level 0.14 eV (3% of the gap) over the valence edge. HSE06's gap of amorphous InGaZnO₄ is 21% under measured ones, and DD-PBE0's and HISS's are 8 to 9% over."], "members": [{"member": "cell 1, site 145", "r²SCAN": -1.63, "HSE06": -1.83, "DD-PBE0": -2.48, "HISS": -2.22, "HSE06, relaxed": -1.85}, {"member": "cell 2, site 151", "r²SCAN": -1.87, "HSE06": -2.06, "DD-PBE0": -2.71, "HISS": -2.48, "HSE06, relaxed": -2.08}, {"member": "cell 3, site 144", "r²SCAN": -1.89, "HSE06": -2.06, "DD-PBE0": -2.7, "HISS": -2.47}, {"member": "cell 4, site 78", "r²SCAN": -1.71, "HSE06": -1.89, "DD-PBE0": -2.53, "HISS": -2.27, "HSE06, relaxed": -1.91}, {"member": "cell 5, site 138", "r²SCAN": -1.81, "HSE06": -1.99, "DD-PBE0": -2.64, "HISS": -2.38, "HSE06, relaxed": -2.0}, {"member": "cell 6, site 90", "r²SCAN": -1.62, "HSE06": -1.79, "DD-PBE0": -2.37, "HISS": -2.11, "HSE06, relaxed": -1.82}, {"member": "cell 7, site 79", "r²SCAN": -1.71, "HSE06": -1.86, "DD-PBE0": -2.5, "HISS": -2.25, "HSE06, relaxed": -1.88}, {"member": "cell 8, site 97", "r²SCAN": -1.83, "HSE06": -2.03, "DD-PBE0": -2.7, "HISS": -2.48, "HSE06, relaxed": -2.06}], "agreement": {"margin": 0.05, "all methods": {"on_each_member's_sign": {"agree": 8, "disagree": 0}, "on_each_pair's_order": {"agree": 20, "disagree": 0, "too_close_to_tell": 8}}, "HSE06 against r²SCAN": {"on_each_member's_sign": {"agree": 8, "disagree": 0}, "on_each_pair's_order": {"agree": 21, "disagree": 0, "too_close_to_tell": 7}, "mean_difference": -0.18, "mean_absolute_difference_as_percent_of_the_mean_size": 10.2, "mean_absolute_difference_in_changes_between_members_as_percent_of_their_mean_size": 15.8}, "DD-PBE0 against r²SCAN": {"on_each_member's_sign": {"agree": 8, "disagree": 0}, "on_each_pair's_order": {"agree": 20, "disagree": 0, "too_close_to_tell": 8}, "mean_difference": -0.82, "mean_absolute_difference_as_percent_of_the_mean_size": 46.6, "mean_absolute_difference_in_changes_between_members_as_percent_of_their_mean_size": 34.9}, "HISS against r²SCAN": {"on_each_member's_sign": {"agree": 8, "disagree": 0}, "on_each_pair's_order": {"agree": 20, "disagree": 0, "too_close_to_tell": 8}, "mean_difference": -0.574, "mean_absolute_difference_as_percent_of_the_mean_size": 32.6, "mean_absolute_difference_in_changes_between_members_as_percent_of_their_mean_size": 44.2}, "HSE06, relaxed against r²SCAN": {"on_each_member's_sign": {"agree": 7, "disagree": 0}, "on_each_pair's_order": {"agree": 16, "disagree": 0, "too_close_to_tell": 5}, "mean_difference": -0.203, "mean_absolute_difference_as_percent_of_the_mean_size": 11.7, "mean_absolute_difference_in_changes_between_members_as_percent_of_their_mean_size": 20.0}}}, {"quantity": "the level (+2/+1) from the conduction edge, in eV", "methods_and_checks": ["Plane-wave PAW DFT in our DFT code, in periodic amorphous cells of about 72 metal atoms that a learned potential quenched and r²SCAN relaxed. r²SCAN found the structures, and the hybrids are single points there. DD-PBE0 has 1/ε∞ of exact exchange, and HISS is a double range-separated hybrid. Each site is an O that was chosen for having the largest share of its cell's highest filled level in r²SCAN. \"HSE06, relaxed\" is no single point, but has each structure converged again in HSE06. At each charge DFT relaxed starting structures about the site. Where a first round of those gave a form of the wanted sort, with an even number of electrons, a learned potential proposed more. The lowest form of that sort was taken, which needn't be the lowest in the cell. Where hops were searched, it then settled, step by step, into any lower minimum that it reaches with its charge kept, either over less than 0.2 eV or, if that minimum is no hop away, by a way no higher than its lowest hop. The film wasn't annealed about it. No atom comes or goes, and charge 0 is the perfect film. At +2 two O are bonded, as a peroxide. The first starts lay within about 3.5 Å of the chosen O, and were followed wherever they relaxed to. At +1 one hole is trapped, within 4.2 Å of the chosen O, and may lie on other atoms. A single hole counts as trapped if two atoms have at least 0.45 of its spin in r²SCAN, by Hirshfeld's moments. r²SCAN tends to spread a hole, and to distort the film too little about it. It may find none where a hybrid would, and the hybrids' single points may bind one too weakly. That, or a missed form, would make the correlation energy U too low. So a hole was also relaxed in HSE06 directly, with the metals pushed back from one O near the defect, and the spin set there. It began from r²SCAN's lowest minimum, or from the form with no hole, and r²SCAN's starts may include its result. In \"HSE06, relaxed\", levels and comparisons between sites take the lower of the two forms, unless that hole went over 4.2 Å away. Where it's over 0.1 eV the lower, those comparisons leave out the other methods' values that involve this charge, as a film's means always do. They leave out those values in every method where HSE06's hole didn't stay at the defect, and r²SCAN's lies over 0.2 eV above one that spread or went elsewhere. A formation energy has the Fermi level at the same method's conduction edge and has Kumagai and Oba's correction for a charge's images. A level (q/q′) is the Fermi level at which those charges' lowest forms tie. Unless they say otherwise, levels are counted from the same method's conduction edge in the perfect cell, with its atoms at rest, so a positive one is in the band. The valence edge is that cell's highest filled level, and a level under it means that the holes would rather be in the band. Two charges' forms may lie at different places, and what is calculated from both then includes the energy of that move. A site that has no such form, as one that traps nothing, has no value. At 30 sites of ten such defects in three compositions, r²SCAN's search was repeated with up to twice the starts and other random shakes. Of their 55 forms, 51 kept their energy within 0.05 eV. The other four differed by 0.3 to 0.5 eV (20 to 35% of r²SCAN's mean gap), two each way, so a search can miss a lower form. In cells four times as large, relaxed again in r²SCAN at the lower cutoff and with no new search, 55 formation energies moved by 0.13 eV, and 39 levels by 0.12 (root mean squares; both about 9% of that gap). Those of charged added O, of two holes and of two trapped electrons moved by up to 0.5. One lone hole spread further there. At the same structures, 16 r²SCAN levels differed in VASP by 0.04 eV, and 47 formation energies by 0.08 (root mean squares; 3 and 6% of that gap). From each method's conduction edge, 27 two-electron levels of added O, and of N, F or Cl in an O's place, lay on average 0.60 eV higher in r²SCAN than in the RPA with G₀W₀'s edge, and 0.42 higher in HSE06 (20 and 14% of G₀W₀'s gap). DD-PBE0's and HISS's differed from the RPA's by 2 and 4% of it (root mean squares). No energy or level of this defect in an amorphous film was compared with a measurement, so those and their trends with composition are unchecked. We found no sound measured energy of a peroxide of In, Ga or Zn. In crystals, the enthalpies of making Li₂O₂, SrO₂ and BaO₂ from their metals' oxides and O₂ were compared with measured ones, at 298 K and with r²SCAN's harmonic modes. HSE06's were too high by 0.29 eV for each added O (a root mean square; 49% of their size), which misses our bar of 0.2 eV, DD-PBE0's by 49%, HISS's by 41% and r²SCAN's by 27%. HSE06's changes between metals were off by 17% of the measured changes, within our bar of 50%. In crystalline β-Ga₂O₃ a spin resonance is put down to a hole that traps itself on one O, though that is disputed. r²SCAN's search found none there, which is a miss. HSE06's direct relaxation was added after that, and so doesn't count, but traps one, with its level 0.14 eV (3% of the gap) over the valence edge. HSE06's gap of amorphous InGaZnO₄ is 21% under measured ones, and DD-PBE0's and HISS's are 8 to 9% over."], "members": [{"member": "cell 1, site 145", "note": "Its charges' forms lie 2.3 Å apart.", "HSE06, relaxed": -1.18}, {"member": "cell 2, site 151", "note": "Its charges' forms lie 2.4 Å apart.", "r²SCAN": -1.95, "HSE06": -1.86, "DD-PBE0": -2.52, "HISS": -2.29, "HSE06, relaxed": -1.97}, {"member": "cell 3, site 144", "note": "Its charges' forms lie 3.0 Å apart.", "r²SCAN": -2.17, "HSE06": -1.92, "DD-PBE0": -2.61, "HISS": -2.45}, {"member": "cell 4, site 78", "note": "Its charges' forms lie 3.9 Å apart.", "HSE06, relaxed": -1.67}, {"member": "cell 5, site 138", "r²SCAN": -2.05, "HSE06": -2.08, "DD-PBE0": -2.77, "HISS": -2.52, "HSE06, relaxed": -2.09}, {"member": "cell 6, site 90", "r²SCAN": -1.57, "HSE06": -1.52, "DD-PBE0": -2.07, "HISS": -1.77, "HSE06, relaxed": -1.6}, {"member": "cell 7, site 79", "HSE06, relaxed": -1.43}, {"member": "cell 8, site 97", "HSE06, relaxed": -1.8}], "agreement": {"margin": 0.05, "all methods": {"on_each_member's_sign": {"agree": 4, "disagree": 0}, "on_each_pair's_order": {"agree": 5, "disagree": 1}}, "r²SCAN against HSE06, relaxed": {"on_each_member's_sign": {"agree": 3, "disagree": 0}, "on_each_pair's_order": {"agree": 3, "disagree": 0}, "mean_difference": 0.03, "mean_absolute_difference_as_percent_of_the_mean_size": 1.6, "mean_absolute_difference_in_changes_between_members_as_percent_of_their_mean_size": 4.1}, "HSE06 against HSE06, relaxed": {"on_each_member's_sign": {"agree": 3, "disagree": 0}, "on_each_pair's_order": {"agree": 3, "disagree": 0}, "mean_difference": 0.0667, "mean_absolute_difference_as_percent_of_the_mean_size": 3.5, "mean_absolute_difference_in_changes_between_members_as_percent_of_their_mean_size": 20.4}, "DD-PBE0 against HSE06, relaxed": {"on_each_member's_sign": {"agree": 3, "disagree": 0}, "on_each_pair's_order": {"agree": 3, "disagree": 0}, "mean_difference": -0.567, "mean_absolute_difference_as_percent_of_the_mean_size": 30.0, "mean_absolute_difference_in_changes_between_members_as_percent_of_their_mean_size": 42.9}, "HISS against HSE06, relaxed": {"on_each_member's_sign": {"agree": 3, "disagree": 0}, "on_each_pair's_order": {"agree": 3, "disagree": 0}, "mean_difference": -0.307, "mean_absolute_difference_as_percent_of_the_mean_size": 16.3, "mean_absolute_difference_in_changes_between_members_as_percent_of_their_mean_size": 53.1}}}, {"quantity": "the level (+1/0) from the conduction edge, in eV", "methods_and_checks": ["Plane-wave PAW DFT in our DFT code, in periodic amorphous cells of about 72 metal atoms that a learned potential quenched and r²SCAN relaxed. r²SCAN found the structures, and the hybrids are single points there. DD-PBE0 has 1/ε∞ of exact exchange, and HISS is a double range-separated hybrid. Each site is an O that was chosen for having the largest share of its cell's highest filled level in r²SCAN. \"HSE06, relaxed\" is no single point, but has each structure converged again in HSE06. At each charge DFT relaxed starting structures about the site. Where a first round of those gave a form of the wanted sort, with an even number of electrons, a learned potential proposed more. The lowest form of that sort was taken, which needn't be the lowest in the cell. Where hops were searched, it then settled, step by step, into any lower minimum that it reaches with its charge kept, either over less than 0.2 eV or, if that minimum is no hop away, by a way no higher than its lowest hop. The film wasn't annealed about it. No atom comes or goes, and charge 0 is the perfect film. At +2 two O are bonded, as a peroxide. The first starts lay within about 3.5 Å of the chosen O, and were followed wherever they relaxed to. At +1 one hole is trapped, within 4.2 Å of the chosen O, and may lie on other atoms. A single hole counts as trapped if two atoms have at least 0.45 of its spin in r²SCAN, by Hirshfeld's moments. r²SCAN tends to spread a hole, and to distort the film too little about it. It may find none where a hybrid would, and the hybrids' single points may bind one too weakly. That, or a missed form, would make the correlation energy U too low. So a hole was also relaxed in HSE06 directly, with the metals pushed back from one O near the defect, and the spin set there. It began from r²SCAN's lowest minimum, or from the form with no hole, and r²SCAN's starts may include its result. In \"HSE06, relaxed\", levels and comparisons between sites take the lower of the two forms, unless that hole went over 4.2 Å away. Where it's over 0.1 eV the lower, those comparisons leave out the other methods' values that involve this charge, as a film's means always do. They leave out those values in every method where HSE06's hole didn't stay at the defect, and r²SCAN's lies over 0.2 eV above one that spread or went elsewhere. A formation energy has the Fermi level at the same method's conduction edge and has Kumagai and Oba's correction for a charge's images. A level (q/q′) is the Fermi level at which those charges' lowest forms tie. Unless they say otherwise, levels are counted from the same method's conduction edge in the perfect cell, with its atoms at rest, so a positive one is in the band. The valence edge is that cell's highest filled level, and a level under it means that the holes would rather be in the band. Two charges' forms may lie at different places, and what is calculated from both then includes the energy of that move. A site that has no such form, as one that traps nothing, has no value. At 30 sites of ten such defects in three compositions, r²SCAN's search was repeated with up to twice the starts and other random shakes. Of their 55 forms, 51 kept their energy within 0.05 eV. The other four differed by 0.3 to 0.5 eV (20 to 35% of r²SCAN's mean gap), two each way, so a search can miss a lower form. In cells four times as large, relaxed again in r²SCAN at the lower cutoff and with no new search, 55 formation energies moved by 0.13 eV, and 39 levels by 0.12 (root mean squares; both about 9% of that gap). Those of charged added O, of two holes and of two trapped electrons moved by up to 0.5. One lone hole spread further there. At the same structures, 16 r²SCAN levels differed in VASP by 0.04 eV, and 47 formation energies by 0.08 (root mean squares; 3 and 6% of that gap). From each method's conduction edge, 27 two-electron levels of added O, and of N, F or Cl in an O's place, lay on average 0.60 eV higher in r²SCAN than in the RPA with G₀W₀'s edge, and 0.42 higher in HSE06 (20 and 14% of G₀W₀'s gap). DD-PBE0's and HISS's differed from the RPA's by 2 and 4% of it (root mean squares). No energy or level of this defect in an amorphous film was compared with a measurement, so those and their trends with composition are unchecked. We found no sound measured energy of a peroxide of In, Ga or Zn. In crystals, the enthalpies of making Li₂O₂, SrO₂ and BaO₂ from their metals' oxides and O₂ were compared with measured ones, at 298 K and with r²SCAN's harmonic modes. HSE06's were too high by 0.29 eV for each added O (a root mean square; 49% of their size), which misses our bar of 0.2 eV, DD-PBE0's by 49%, HISS's by 41% and r²SCAN's by 27%. HSE06's changes between metals were off by 17% of the measured changes, within our bar of 50%. In crystalline β-Ga₂O₃ a spin resonance is put down to a hole that traps itself on one O, though that is disputed. r²SCAN's search found none there, which is a miss. HSE06's direct relaxation was added after that, and so doesn't count, but traps one, with its level 0.14 eV (3% of the gap) over the valence edge. HSE06's gap of amorphous InGaZnO₄ is 21% under measured ones, and DD-PBE0's and HISS's are 8 to 9% over."], "members": [{"member": "cell 1, site 145", "HSE06, relaxed": -2.52}, {"member": "cell 2, site 151", "r²SCAN": -1.79, "HSE06": -2.26, "DD-PBE0": -2.9, "HISS": -2.66, "HSE06, relaxed": -2.19}, {"member": "cell 3, site 144", "r²SCAN": -1.61, "HSE06": -2.2, "DD-PBE0": -2.78, "HISS": -2.49, "HSE06, relaxed": -2.12}, {"member": "cell 4, site 78", "HSE06, relaxed": -2.15}, {"member": "cell 5, site 138", "r²SCAN": -1.57, "HSE06": -1.89, "DD-PBE0": -2.51, "HISS": -2.24, "HSE06, relaxed": -1.9}, {"member": "cell 6, site 90", "r²SCAN": -1.66, "HSE06": -2.06, "DD-PBE0": -2.68, "HISS": -2.45, "HSE06, relaxed": -2.04}, {"member": "cell 7, site 79", "HSE06, relaxed": -2.34}, {"member": "cell 8, site 97", "HSE06, relaxed": -2.32}], "agreement": {"margin": 0.05, "all methods": {"on_each_member's_sign": {"agree": 4, "disagree": 0}, "on_each_pair's_order": {"agree": 4, "disagree": 0, "too_close_to_tell": 2}}, "r²SCAN against HSE06, relaxed": {"on_each_member's_sign": {"agree": 4, "disagree": 0}, "on_each_pair's_order": {"agree": 4, "disagree": 0, "too_close_to_tell": 2}, "mean_difference": 0.405, "mean_absolute_difference_as_percent_of_the_mean_size": 19.6, "mean_absolute_difference_in_changes_between_members_as_percent_of_their_mean_size": 58.9}, "HSE06 against HSE06, relaxed": {"on_each_member's_sign": {"agree": 4, "disagree": 0}, "on_each_pair's_order": {"agree": 6, "disagree": 0}, "mean_difference": -0.04, "mean_absolute_difference_as_percent_of_the_mean_size": 2.2, "mean_absolute_difference_in_changes_between_members_as_percent_of_their_mean_size": 33.7}, "DD-PBE0 against HSE06, relaxed": {"on_each_member's_sign": {"agree": 4, "disagree": 0}, "on_each_pair's_order": {"agree": 6, "disagree": 0}, "mean_difference": -0.655, "mean_absolute_difference_as_percent_of_the_mean_size": 31.8, "mean_absolute_difference_in_changes_between_members_as_percent_of_their_mean_size": 33.7}, "HISS against HSE06, relaxed": {"on_each_member's_sign": {"agree": 4, "disagree": 0}, "on_each_pair's_order": {"agree": 5, "disagree": 0, "too_close_to_tell": 1}, "mean_difference": -0.398, "mean_absolute_difference_as_percent_of_the_mean_size": 19.3, "mean_absolute_difference_in_changes_between_members_as_percent_of_their_mean_size": 45.3}}}, {"quantity": "the level (+2/0) over the valence edge, in eV", "methods_and_checks": ["Plane-wave PAW DFT in our DFT code, in periodic amorphous cells of about 72 metal atoms that a learned potential quenched and r²SCAN relaxed. r²SCAN found the structures, and the hybrids are single points there. DD-PBE0 has 1/ε∞ of exact exchange, and HISS is a double range-separated hybrid. Each site is an O that was chosen for having the largest share of its cell's highest filled level in r²SCAN. \"HSE06, relaxed\" is no single point, but has each structure converged again in HSE06. At each charge DFT relaxed starting structures about the site. Where a first round of those gave a form of the wanted sort, with an even number of electrons, a learned potential proposed more. The lowest form of that sort was taken, which needn't be the lowest in the cell. Where hops were searched, it then settled, step by step, into any lower minimum that it reaches with its charge kept, either over less than 0.2 eV or, if that minimum is no hop away, by a way no higher than its lowest hop. The film wasn't annealed about it. No atom comes or goes, and charge 0 is the perfect film. At +2 two O are bonded, as a peroxide. The first starts lay within about 3.5 Å of the chosen O, and were followed wherever they relaxed to. At +1 one hole is trapped, within 4.2 Å of the chosen O, and may lie on other atoms. A single hole counts as trapped if two atoms have at least 0.45 of its spin in r²SCAN, by Hirshfeld's moments. r²SCAN tends to spread a hole, and to distort the film too little about it. It may find none where a hybrid would, and the hybrids' single points may bind one too weakly. That, or a missed form, would make the correlation energy U too low. So a hole was also relaxed in HSE06 directly, with the metals pushed back from one O near the defect, and the spin set there. It began from r²SCAN's lowest minimum, or from the form with no hole, and r²SCAN's starts may include its result. In \"HSE06, relaxed\", levels and comparisons between sites take the lower of the two forms, unless that hole went over 4.2 Å away. Where it's over 0.1 eV the lower, those comparisons leave out the other methods' values that involve this charge, as a film's means always do. They leave out those values in every method where HSE06's hole didn't stay at the defect, and r²SCAN's lies over 0.2 eV above one that spread or went elsewhere. A formation energy has the Fermi level at the same method's conduction edge and has Kumagai and Oba's correction for a charge's images. A level (q/q′) is the Fermi level at which those charges' lowest forms tie. Unless they say otherwise, levels are counted from the same method's conduction edge in the perfect cell, with its atoms at rest, so a positive one is in the band. The valence edge is that cell's highest filled level, and a level under it means that the holes would rather be in the band. Two charges' forms may lie at different places, and what is calculated from both then includes the energy of that move. A site that has no such form, as one that traps nothing, has no value. At 30 sites of ten such defects in three compositions, r²SCAN's search was repeated with up to twice the starts and other random shakes. Of their 55 forms, 51 kept their energy within 0.05 eV. The other four differed by 0.3 to 0.5 eV (20 to 35% of r²SCAN's mean gap), two each way, so a search can miss a lower form. In cells four times as large, relaxed again in r²SCAN at the lower cutoff and with no new search, 55 formation energies moved by 0.13 eV, and 39 levels by 0.12 (root mean squares; both about 9% of that gap). Those of charged added O, of two holes and of two trapped electrons moved by up to 0.5. One lone hole spread further there. At the same structures, 16 r²SCAN levels differed in VASP by 0.04 eV, and 47 formation energies by 0.08 (root mean squares; 3 and 6% of that gap). From each method's conduction edge, 27 two-electron levels of added O, and of N, F or Cl in an O's place, lay on average 0.60 eV higher in r²SCAN than in the RPA with G₀W₀'s edge, and 0.42 higher in HSE06 (20 and 14% of G₀W₀'s gap). DD-PBE0's and HISS's differed from the RPA's by 2 and 4% of it (root mean squares). No energy or level of this defect in an amorphous film was compared with a measurement, so those and their trends with composition are unchecked. We found no sound measured energy of a peroxide of In, Ga or Zn. In crystals, the enthalpies of making Li₂O₂, SrO₂ and BaO₂ from their metals' oxides and O₂ were compared with measured ones, at 298 K and with r²SCAN's harmonic modes. HSE06's were too high by 0.29 eV for each added O (a root mean square; 49% of their size), which misses our bar of 0.2 eV, DD-PBE0's by 49%, HISS's by 41% and r²SCAN's by 27%. HSE06's changes between metals were off by 17% of the measured changes, within our bar of 50%. In crystalline β-Ga₂O₃ a spin resonance is put down to a hole that traps itself on one O, though that is disputed. r²SCAN's search found none there, which is a miss. HSE06's direct relaxation was added after that, and so doesn't count, but traps one, with its level 0.14 eV (3% of the gap) over the valence edge. HSE06's gap of amorphous InGaZnO₄ is 21% under measured ones, and DD-PBE0's and HISS's are 8 to 9% over."], "members": [{"member": "cell 1, site 145", "r²SCAN": -0.02, "HSE06": 0.92, "DD-PBE0": 1.84, "HISS": 1.43, "HSE06, relaxed": 0.97}, {"member": "cell 2, site 151", "r²SCAN": -0.29, "HSE06": 0.65, "DD-PBE0": 1.55, "HISS": 1.12, "HSE06, relaxed": 0.64}, {"member": "cell 3, site 144", "r²SCAN": -0.39, "HSE06": 0.55, "DD-PBE0": 1.44, "HISS": 0.99}, {"member": "cell 4, site 78", "r²SCAN": -0.63, "HSE06": 0.35, "DD-PBE0": 1.25, "HISS": 0.77, "HSE06, relaxed": 0.4}, {"member": "cell 5, site 138", "r²SCAN": -0.21, "HSE06": 0.73, "DD-PBE0": 1.63, "HISS": 1.23, "HSE06, relaxed": 0.77}, {"member": "cell 6, site 90", "r²SCAN": -0.17, "HSE06": 0.78, "DD-PBE0": 1.72, "HISS": 1.29, "HSE06, relaxed": 0.81}, {"member": "cell 7, site 79", "r²SCAN": -0.11, "HSE06": 0.83, "DD-PBE0": 1.73, "HISS": 1.3, "HSE06, relaxed": 0.87}, {"member": "cell 8, site 97", "r²SCAN": -0.35, "HSE06": 0.56, "DD-PBE0": 1.42, "HISS": 0.97, "HSE06, relaxed": 0.57}], "agreement": {"margin": 0.05, "all methods": {"on_each_member's_sign": {"agree": 0, "disagree": 7, "too_close_to_tell": 1}, "on_each_pair's_order": {"agree": 25, "disagree": 0, "too_close_to_tell": 3}}, "HSE06 against r²SCAN": {"on_each_member's_sign": {"agree": 0, "disagree": 7, "too_close_to_tell": 1}, "on_each_pair's_order": {"agree": 25, "disagree": 0, "too_close_to_tell": 3}, "mean_difference": 0.943, "mean_absolute_difference_as_percent_of_the_mean_size": 347.5, "mean_absolute_difference_in_changes_between_members_as_percent_of_their_mean_size": 8.6}, "DD-PBE0 against r²SCAN": {"on_each_member's_sign": {"agree": 0, "disagree": 7, "too_close_to_tell": 1}, "on_each_pair's_order": {"agree": 25, "disagree": 0, "too_close_to_tell": 3}, "mean_difference": 1.84, "mean_absolute_difference_as_percent_of_the_mean_size": 679.7, "mean_absolute_difference_in_changes_between_members_as_percent_of_their_mean_size": 18.3}, "HISS against r²SCAN": {"on_each_member's_sign": {"agree": 0, "disagree": 7, "too_close_to_tell": 1}, "on_each_pair's_order": {"agree": 25, "disagree": 0, "too_close_to_tell": 3}, "mean_difference": 1.41, "mean_absolute_difference_as_percent_of_the_mean_size": 519.4, "mean_absolute_difference_in_changes_between_members_as_percent_of_their_mean_size": 23.1}, "HSE06, relaxed against r²SCAN": {"on_each_member's_sign": {"agree": 0, "disagree": 6, "too_close_to_tell": 1}, "on_each_pair's_order": {"agree": 20, "disagree": 0, "too_close_to_tell": 1}, "mean_difference": 0.973, "mean_absolute_difference_as_percent_of_the_mean_size": 382.6, "mean_absolute_difference_in_changes_between_members_as_percent_of_their_mean_size": 18.5}}}, {"quantity": "the level (+2/+1) over the valence edge, in eV", "methods_and_checks": ["Plane-wave PAW DFT in our DFT code, in periodic amorphous cells of about 72 metal atoms that a learned potential quenched and r²SCAN relaxed. r²SCAN found the structures, and the hybrids are single points there. DD-PBE0 has 1/ε∞ of exact exchange, and HISS is a double range-separated hybrid. Each site is an O that was chosen for having the largest share of its cell's highest filled level in r²SCAN. \"HSE06, relaxed\" is no single point, but has each structure converged again in HSE06. At each charge DFT relaxed starting structures about the site. Where a first round of those gave a form of the wanted sort, with an even number of electrons, a learned potential proposed more. The lowest form of that sort was taken, which needn't be the lowest in the cell. Where hops were searched, it then settled, step by step, into any lower minimum that it reaches with its charge kept, either over less than 0.2 eV or, if that minimum is no hop away, by a way no higher than its lowest hop. The film wasn't annealed about it. No atom comes or goes, and charge 0 is the perfect film. At +2 two O are bonded, as a peroxide. The first starts lay within about 3.5 Å of the chosen O, and were followed wherever they relaxed to. At +1 one hole is trapped, within 4.2 Å of the chosen O, and may lie on other atoms. A single hole counts as trapped if two atoms have at least 0.45 of its spin in r²SCAN, by Hirshfeld's moments. r²SCAN tends to spread a hole, and to distort the film too little about it. It may find none where a hybrid would, and the hybrids' single points may bind one too weakly. That, or a missed form, would make the correlation energy U too low. So a hole was also relaxed in HSE06 directly, with the metals pushed back from one O near the defect, and the spin set there. It began from r²SCAN's lowest minimum, or from the form with no hole, and r²SCAN's starts may include its result. In \"HSE06, relaxed\", levels and comparisons between sites take the lower of the two forms, unless that hole went over 4.2 Å away. Where it's over 0.1 eV the lower, those comparisons leave out the other methods' values that involve this charge, as a film's means always do. They leave out those values in every method where HSE06's hole didn't stay at the defect, and r²SCAN's lies over 0.2 eV above one that spread or went elsewhere. A formation energy has the Fermi level at the same method's conduction edge and has Kumagai and Oba's correction for a charge's images. A level (q/q′) is the Fermi level at which those charges' lowest forms tie. Unless they say otherwise, levels are counted from the same method's conduction edge in the perfect cell, with its atoms at rest, so a positive one is in the band. The valence edge is that cell's highest filled level, and a level under it means that the holes would rather be in the band. Two charges' forms may lie at different places, and what is calculated from both then includes the energy of that move. A site that has no such form, as one that traps nothing, has no value. At 30 sites of ten such defects in three compositions, r²SCAN's search was repeated with up to twice the starts and other random shakes. Of their 55 forms, 51 kept their energy within 0.05 eV. The other four differed by 0.3 to 0.5 eV (20 to 35% of r²SCAN's mean gap), two each way, so a search can miss a lower form. In cells four times as large, relaxed again in r²SCAN at the lower cutoff and with no new search, 55 formation energies moved by 0.13 eV, and 39 levels by 0.12 (root mean squares; both about 9% of that gap). Those of charged added O, of two holes and of two trapped electrons moved by up to 0.5. One lone hole spread further there. At the same structures, 16 r²SCAN levels differed in VASP by 0.04 eV, and 47 formation energies by 0.08 (root mean squares; 3 and 6% of that gap). From each method's conduction edge, 27 two-electron levels of added O, and of N, F or Cl in an O's place, lay on average 0.60 eV higher in r²SCAN than in the RPA with G₀W₀'s edge, and 0.42 higher in HSE06 (20 and 14% of G₀W₀'s gap). DD-PBE0's and HISS's differed from the RPA's by 2 and 4% of it (root mean squares). No energy or level of this defect in an amorphous film was compared with a measurement, so those and their trends with composition are unchecked. We found no sound measured energy of a peroxide of In, Ga or Zn. In crystals, the enthalpies of making Li₂O₂, SrO₂ and BaO₂ from their metals' oxides and O₂ were compared with measured ones, at 298 K and with r²SCAN's harmonic modes. HSE06's were too high by 0.29 eV for each added O (a root mean square; 49% of their size), which misses our bar of 0.2 eV, DD-PBE0's by 49%, HISS's by 41% and r²SCAN's by 27%. HSE06's changes between metals were off by 17% of the measured changes, within our bar of 50%. In crystalline β-Ga₂O₃ a spin resonance is put down to a hole that traps itself on one O, though that is disputed. r²SCAN's search found none there, which is a miss. HSE06's direct relaxation was added after that, and so doesn't count, but traps one, with its level 0.14 eV (3% of the gap) over the valence edge. HSE06's gap of amorphous InGaZnO₄ is 21% under measured ones, and DD-PBE0's and HISS's are 8 to 9% over."], "members": [{"member": "cell 1, site 145", "note": "Its charges' forms lie 2.3 Å apart.", "HSE06, relaxed": 1.64}, {"member": "cell 2, site 151", "note": "Its charges' forms lie 2.4 Å apart.", "r²SCAN": -0.36, "HSE06": 0.85, "DD-PBE0": 1.73, "HISS": 1.3, "HSE06, relaxed": 0.75}, {"member": "cell 3, site 144", "note": "Its charges' forms lie 3.0 Å apart.", "r²SCAN": -0.67, "HSE06": 0.69, "DD-PBE0": 1.53, "HISS": 1.01}, {"member": "cell 4, site 78", "note": "Its charges' forms lie 3.9 Å apart.", "HSE06, relaxed": 0.64}, {"member": "cell 5, site 138", "r²SCAN": -0.45, "HSE06": 0.63, "DD-PBE0": 1.5, "HISS": 1.09, "HSE06, relaxed": 0.67}, {"member": "cell 6, site 90", "r²SCAN": -0.13, "HSE06": 1.05, "DD-PBE0": 2.03, "HISS": 1.63, "HSE06, relaxed": 1.03}, {"member": "cell 7, site 79", "HSE06, relaxed": 1.33}, {"member": "cell 8, site 97", "HSE06, relaxed": 0.83}], "agreement": {"margin": 0.05, "all methods": {"on_each_member's_sign": {"agree": 0, "disagree": 4}, "on_each_pair's_order": {"agree": 5, "disagree": 1}}, "r²SCAN against HSE06, relaxed": {"on_each_member's_sign": {"agree": 0, "disagree": 3}, "on_each_pair's_order": {"agree": 3, "disagree": 0}, "mean_difference": -1.13, "mean_absolute_difference_as_percent_of_the_mean_size": 138.4, "mean_absolute_difference_in_changes_between_members_as_percent_of_their_mean_size": 13.9}, "HSE06 against HSE06, relaxed": {"on_each_member's_sign": {"agree": 3, "disagree": 0}, "on_each_pair's_order": {"agree": 3, "disagree": 0}, "mean_difference": 0.0267, "mean_absolute_difference_as_percent_of_the_mean_size": 6.5, "mean_absolute_difference_in_changes_between_members_as_percent_of_their_mean_size": 38.9}, "DD-PBE0 against HSE06, relaxed": {"on_each_member's_sign": {"agree": 3, "disagree": 0}, "on_each_pair's_order": {"agree": 3, "disagree": 0}, "mean_difference": 0.937, "mean_absolute_difference_as_percent_of_the_mean_size": 114.7, "mean_absolute_difference_in_changes_between_members_as_percent_of_their_mean_size": 47.2}, "HISS against HSE06, relaxed": {"on_each_member's_sign": {"agree": 3, "disagree": 0}, "on_each_pair's_order": {"agree": 3, "disagree": 0}, "mean_difference": 0.523, "mean_absolute_difference_as_percent_of_the_mean_size": 64.1, "mean_absolute_difference_in_changes_between_members_as_percent_of_their_mean_size": 50.0}}}, {"quantity": "the level (+1/0) over the valence edge, in eV", "methods_and_checks": ["Plane-wave PAW DFT in our DFT code, in periodic amorphous cells of about 72 metal atoms that a learned potential quenched and r²SCAN relaxed. r²SCAN found the structures, and the hybrids are single points there. DD-PBE0 has 1/ε∞ of exact exchange, and HISS is a double range-separated hybrid. Each site is an O that was chosen for having the largest share of its cell's highest filled level in r²SCAN. \"HSE06, relaxed\" is no single point, but has each structure converged again in HSE06. At each charge DFT relaxed starting structures about the site. Where a first round of those gave a form of the wanted sort, with an even number of electrons, a learned potential proposed more. The lowest form of that sort was taken, which needn't be the lowest in the cell. Where hops were searched, it then settled, step by step, into any lower minimum that it reaches with its charge kept, either over less than 0.2 eV or, if that minimum is no hop away, by a way no higher than its lowest hop. The film wasn't annealed about it. No atom comes or goes, and charge 0 is the perfect film. At +2 two O are bonded, as a peroxide. The first starts lay within about 3.5 Å of the chosen O, and were followed wherever they relaxed to. At +1 one hole is trapped, within 4.2 Å of the chosen O, and may lie on other atoms. A single hole counts as trapped if two atoms have at least 0.45 of its spin in r²SCAN, by Hirshfeld's moments. r²SCAN tends to spread a hole, and to distort the film too little about it. It may find none where a hybrid would, and the hybrids' single points may bind one too weakly. That, or a missed form, would make the correlation energy U too low. So a hole was also relaxed in HSE06 directly, with the metals pushed back from one O near the defect, and the spin set there. It began from r²SCAN's lowest minimum, or from the form with no hole, and r²SCAN's starts may include its result. In \"HSE06, relaxed\", levels and comparisons between sites take the lower of the two forms, unless that hole went over 4.2 Å away. Where it's over 0.1 eV the lower, those comparisons leave out the other methods' values that involve this charge, as a film's means always do. They leave out those values in every method where HSE06's hole didn't stay at the defect, and r²SCAN's lies over 0.2 eV above one that spread or went elsewhere. A formation energy has the Fermi level at the same method's conduction edge and has Kumagai and Oba's correction for a charge's images. A level (q/q′) is the Fermi level at which those charges' lowest forms tie. Unless they say otherwise, levels are counted from the same method's conduction edge in the perfect cell, with its atoms at rest, so a positive one is in the band. The valence edge is that cell's highest filled level, and a level under it means that the holes would rather be in the band. Two charges' forms may lie at different places, and what is calculated from both then includes the energy of that move. A site that has no such form, as one that traps nothing, has no value. At 30 sites of ten such defects in three compositions, r²SCAN's search was repeated with up to twice the starts and other random shakes. Of their 55 forms, 51 kept their energy within 0.05 eV. The other four differed by 0.3 to 0.5 eV (20 to 35% of r²SCAN's mean gap), two each way, so a search can miss a lower form. In cells four times as large, relaxed again in r²SCAN at the lower cutoff and with no new search, 55 formation energies moved by 0.13 eV, and 39 levels by 0.12 (root mean squares; both about 9% of that gap). Those of charged added O, of two holes and of two trapped electrons moved by up to 0.5. One lone hole spread further there. At the same structures, 16 r²SCAN levels differed in VASP by 0.04 eV, and 47 formation energies by 0.08 (root mean squares; 3 and 6% of that gap). From each method's conduction edge, 27 two-electron levels of added O, and of N, F or Cl in an O's place, lay on average 0.60 eV higher in r²SCAN than in the RPA with G₀W₀'s edge, and 0.42 higher in HSE06 (20 and 14% of G₀W₀'s gap). DD-PBE0's and HISS's differed from the RPA's by 2 and 4% of it (root mean squares). No energy or level of this defect in an amorphous film was compared with a measurement, so those and their trends with composition are unchecked. We found no sound measured energy of a peroxide of In, Ga or Zn. In crystals, the enthalpies of making Li₂O₂, SrO₂ and BaO₂ from their metals' oxides and O₂ were compared with measured ones, at 298 K and with r²SCAN's harmonic modes. HSE06's were too high by 0.29 eV for each added O (a root mean square; 49% of their size), which misses our bar of 0.2 eV, DD-PBE0's by 49%, HISS's by 41% and r²SCAN's by 27%. HSE06's changes between metals were off by 17% of the measured changes, within our bar of 50%. In crystalline β-Ga₂O₃ a spin resonance is put down to a hole that traps itself on one O, though that is disputed. r²SCAN's search found none there, which is a miss. HSE06's direct relaxation was added after that, and so doesn't count, but traps one, with its level 0.14 eV (3% of the gap) over the valence edge. HSE06's gap of amorphous InGaZnO₄ is 21% under measured ones, and DD-PBE0's and HISS's are 8 to 9% over."], "members": [{"member": "cell 1, site 145", "HSE06, relaxed": 0.3}, {"member": "cell 2, site 151", "r²SCAN": -0.21, "HSE06": 0.45, "DD-PBE0": 1.36, "HISS": 0.93, "HSE06, relaxed": 0.53}, {"member": "cell 3, site 144", "r²SCAN": -0.11, "HSE06": 0.41, "DD-PBE0": 1.36, "HISS": 0.97, "HSE06, relaxed": 0.52}, {"member": "cell 4, site 78", "HSE06, relaxed": 0.16}, {"member": "cell 5, site 138", "r²SCAN": 0.03, "HSE06": 0.82, "DD-PBE0": 1.76, "HISS": 1.37, "HSE06, relaxed": 0.86}, {"member": "cell 6, site 90", "r²SCAN": -0.22, "HSE06": 0.51, "DD-PBE0": 1.41, "HISS": 0.95, "HSE06, relaxed": 0.59}, {"member": "cell 7, site 79", "HSE06, relaxed": 0.42}, {"member": "cell 8, site 97", "HSE06, relaxed": 0.31}], "agreement": {"margin": 0.05, "all methods": {"on_each_member's_sign": {"agree": 0, "disagree": 3, "too_close_to_tell": 1}, "on_each_pair's_order": {"agree": 3, "disagree": 1, "too_close_to_tell": 2}}, "r²SCAN against HSE06, relaxed": {"on_each_member's_sign": {"agree": 0, "disagree": 3, "too_close_to_tell": 1}, "on_each_pair's_order": {"agree": 3, "disagree": 1, "too_close_to_tell": 2}, "mean_difference": -0.752, "mean_absolute_difference_as_percent_of_the_mean_size": 120.4, "mean_absolute_difference_in_changes_between_members_as_percent_of_their_mean_size": 62.0}, "HSE06 against HSE06, relaxed": {"on_each_member's_sign": {"agree": 4, "disagree": 0}, "on_each_pair's_order": {"agree": 5, "disagree": 0, "too_close_to_tell": 1}, "mean_difference": -0.0775, "mean_absolute_difference_as_percent_of_the_mean_size": 12.4, "mean_absolute_difference_in_changes_between_members_as_percent_of_their_mean_size": 19.4}, "DD-PBE0 against HSE06, relaxed": {"on_each_member's_sign": {"agree": 4, "disagree": 0}, "on_each_pair's_order": {"agree": 3, "disagree": 0, "too_close_to_tell": 3}, "mean_difference": 0.848, "mean_absolute_difference_as_percent_of_the_mean_size": 135.6, "mean_absolute_difference_in_changes_between_members_as_percent_of_their_mean_size": 23.1}, "HISS against HSE06, relaxed": {"on_each_member's_sign": {"agree": 4, "disagree": 0}, "on_each_pair's_order": {"agree": 3, "disagree": 0, "too_close_to_tell": 3}, "mean_difference": 0.43, "mean_absolute_difference_as_percent_of_the_mean_size": 68.8, "mean_absolute_difference_in_changes_between_members_as_percent_of_their_mean_size": 46.3}}}, {"quantity": "the correlation energy U, which is the second electron's level less the first's, in eV", "methods_and_checks": ["Plane-wave PAW DFT in our DFT code, in periodic amorphous cells of about 72 metal atoms that a learned potential quenched and r²SCAN relaxed. r²SCAN found the structures, and the hybrids are single points there. DD-PBE0 has 1/ε∞ of exact exchange, and HISS is a double range-separated hybrid. Each site is an O that was chosen for having the largest share of its cell's highest filled level in r²SCAN. \"HSE06, relaxed\" is no single point, but has each structure converged again in HSE06. At each charge DFT relaxed starting structures about the site. Where a first round of those gave a form of the wanted sort, with an even number of electrons, a learned potential proposed more. The lowest form of that sort was taken, which needn't be the lowest in the cell. Where hops were searched, it then settled, step by step, into any lower minimum that it reaches with its charge kept, either over less than 0.2 eV or, if that minimum is no hop away, by a way no higher than its lowest hop. The film wasn't annealed about it. No atom comes or goes, and charge 0 is the perfect film. At +2 two O are bonded, as a peroxide. The first starts lay within about 3.5 Å of the chosen O, and were followed wherever they relaxed to. At +1 one hole is trapped, within 4.2 Å of the chosen O, and may lie on other atoms. A single hole counts as trapped if two atoms have at least 0.45 of its spin in r²SCAN, by Hirshfeld's moments. r²SCAN tends to spread a hole, and to distort the film too little about it. It may find none where a hybrid would, and the hybrids' single points may bind one too weakly. That, or a missed form, would make the correlation energy U too low. So a hole was also relaxed in HSE06 directly, with the metals pushed back from one O near the defect, and the spin set there. It began from r²SCAN's lowest minimum, or from the form with no hole, and r²SCAN's starts may include its result. In \"HSE06, relaxed\", levels and comparisons between sites take the lower of the two forms, unless that hole went over 4.2 Å away. Where it's over 0.1 eV the lower, those comparisons leave out the other methods' values that involve this charge, as a film's means always do. They leave out those values in every method where HSE06's hole didn't stay at the defect, and r²SCAN's lies over 0.2 eV above one that spread or went elsewhere. A formation energy has the Fermi level at the same method's conduction edge and has Kumagai and Oba's correction for a charge's images. A level (q/q′) is the Fermi level at which those charges' lowest forms tie. Unless they say otherwise, levels are counted from the same method's conduction edge in the perfect cell, with its atoms at rest, so a positive one is in the band. The valence edge is that cell's highest filled level, and a level under it means that the holes would rather be in the band. Two charges' forms may lie at different places, and what is calculated from both then includes the energy of that move. A site that has no such form, as one that traps nothing, has no value. At 30 sites of ten such defects in three compositions, r²SCAN's search was repeated with up to twice the starts and other random shakes. Of their 55 forms, 51 kept their energy within 0.05 eV. The other four differed by 0.3 to 0.5 eV (20 to 35% of r²SCAN's mean gap), two each way, so a search can miss a lower form. In cells four times as large, relaxed again in r²SCAN at the lower cutoff and with no new search, 55 formation energies moved by 0.13 eV, and 39 levels by 0.12 (root mean squares; both about 9% of that gap). Those of charged added O, of two holes and of two trapped electrons moved by up to 0.5. One lone hole spread further there. At the same structures, 16 r²SCAN levels differed in VASP by 0.04 eV, and 47 formation energies by 0.08 (root mean squares; 3 and 6% of that gap). From each method's conduction edge, 27 two-electron levels of added O, and of N, F or Cl in an O's place, lay on average 0.60 eV higher in r²SCAN than in the RPA with G₀W₀'s edge, and 0.42 higher in HSE06 (20 and 14% of G₀W₀'s gap). DD-PBE0's and HISS's differed from the RPA's by 2 and 4% of it (root mean squares). No energy or level of this defect in an amorphous film was compared with a measurement, so those and their trends with composition are unchecked. We found no sound measured energy of a peroxide of In, Ga or Zn. In crystals, the enthalpies of making Li₂O₂, SrO₂ and BaO₂ from their metals' oxides and O₂ were compared with measured ones, at 298 K and with r²SCAN's harmonic modes. HSE06's were too high by 0.29 eV for each added O (a root mean square; 49% of their size), which misses our bar of 0.2 eV, DD-PBE0's by 49%, HISS's by 41% and r²SCAN's by 27%. HSE06's changes between metals were off by 17% of the measured changes, within our bar of 50%. In crystalline β-Ga₂O₃ a spin resonance is put down to a hole that traps itself on one O, though that is disputed. r²SCAN's search found none there, which is a miss. HSE06's direct relaxation was added after that, and so doesn't count, but traps one, with its level 0.14 eV (3% of the gap) over the valence edge. HSE06's gap of amorphous InGaZnO₄ is 21% under measured ones, and DD-PBE0's and HISS's are 8 to 9% over."], "members": [{"member": "cell 1, site 145", "note": "Its charges' forms lie 2.3 Å apart.", "HSE06, relaxed": -1.34}, {"member": "cell 2, site 151", "note": "Its charges' forms lie 2.4 Å apart.", "r²SCAN": 0.15, "HSE06": -0.4, "DD-PBE0": -0.37, "HISS": -0.37, "HSE06, relaxed": -0.23}, {"member": "cell 3, site 144", "note": "Its charges' forms lie 3.0 Å apart.", "r²SCAN": 0.56, "HSE06": -0.28, "DD-PBE0": -0.17, "HISS": -0.04}, {"member": "cell 4, site 78", "note": "Its charges' forms lie 3.9 Å apart.", "HSE06, relaxed": -0.48}, {"member": "cell 5, site 138", "r²SCAN": 0.48, "HSE06": 0.19, "DD-PBE0": 0.26, "HISS": 0.28, "HSE06, relaxed": 0.19}, {"member": "cell 6, site 90", "r²SCAN": -0.09, "HSE06": -0.55, "DD-PBE0": -0.62, "HISS": -0.67, "HSE06, relaxed": -0.44}, {"member": "cell 7, site 79", "HSE06, relaxed": -0.91}, {"member": "cell 8, site 97", "HSE06, relaxed": -0.52}], "agreement": {"margin": 0.05, "all methods": {"on_each_member's_sign": {"agree": 2, "disagree": 2}, "on_each_pair's_order": {"agree": 5, "disagree": 1}}, "r²SCAN against HSE06, relaxed": {"on_each_member's_sign": {"agree": 2, "disagree": 1}, "on_each_pair's_order": {"agree": 3, "disagree": 0}, "mean_difference": 0.34, "mean_absolute_difference_as_percent_of_the_mean_size": 118.6, "mean_absolute_difference_in_changes_between_members_as_percent_of_their_mean_size": 14.3}, "HSE06 against HSE06, relaxed": {"on_each_member's_sign": {"agree": 3, "disagree": 0}, "on_each_pair's_order": {"agree": 3, "disagree": 0}, "mean_difference": -0.0933, "mean_absolute_difference_as_percent_of_the_mean_size": 32.6, "mean_absolute_difference_in_changes_between_members_as_percent_of_their_mean_size": 27.0}, "DD-PBE0 against HSE06, relaxed": {"on_each_member's_sign": {"agree": 3, "disagree": 0}, "on_each_pair's_order": {"agree": 3, "disagree": 0}, "mean_difference": -0.0833, "mean_absolute_difference_as_percent_of_the_mean_size": 45.3, "mean_absolute_difference_in_changes_between_members_as_percent_of_their_mean_size": 39.7}, "HISS against HSE06, relaxed": {"on_each_member's_sign": {"agree": 3, "disagree": 0}, "on_each_pair's_order": {"agree": 3, "disagree": 0}, "mean_difference": -0.0933, "mean_absolute_difference_as_percent_of_the_mean_size": 53.5, "mean_absolute_difference_in_changes_between_members_as_percent_of_their_mean_size": 50.8}}}, {"quantity": "the formation energy at charge +2, in eV", "methods_and_checks": ["Plane-wave PAW DFT in our DFT code, in periodic amorphous cells of about 72 metal atoms that a learned potential quenched and r²SCAN relaxed. r²SCAN found the structures, and the hybrids are single points there. DD-PBE0 has 1/ε∞ of exact exchange, and HISS is a double range-separated hybrid. Each site is an O that was chosen for having the largest share of its cell's highest filled level in r²SCAN. \"HSE06, relaxed\" is no single point, but has each structure converged again in HSE06. At each charge DFT relaxed starting structures about the site. Where a first round of those gave a form of the wanted sort, with an even number of electrons, a learned potential proposed more. The lowest form of that sort was taken, which needn't be the lowest in the cell. Where hops were searched, it then settled, step by step, into any lower minimum that it reaches with its charge kept, either over less than 0.2 eV or, if that minimum is no hop away, by a way no higher than its lowest hop. The film wasn't annealed about it. No atom comes or goes, and charge 0 is the perfect film. At +2 two O are bonded, as a peroxide. The first starts lay within about 3.5 Å of the chosen O, and were followed wherever they relaxed to. At +1 one hole is trapped, within 4.2 Å of the chosen O, and may lie on other atoms. A single hole counts as trapped if two atoms have at least 0.45 of its spin in r²SCAN, by Hirshfeld's moments. r²SCAN tends to spread a hole, and to distort the film too little about it. It may find none where a hybrid would, and the hybrids' single points may bind one too weakly. That, or a missed form, would make the correlation energy U too low. So a hole was also relaxed in HSE06 directly, with the metals pushed back from one O near the defect, and the spin set there. It began from r²SCAN's lowest minimum, or from the form with no hole, and r²SCAN's starts may include its result. In \"HSE06, relaxed\", levels and comparisons between sites take the lower of the two forms, unless that hole went over 4.2 Å away. Where it's over 0.1 eV the lower, those comparisons leave out the other methods' values that involve this charge, as a film's means always do. They leave out those values in every method where HSE06's hole didn't stay at the defect, and r²SCAN's lies over 0.2 eV above one that spread or went elsewhere. A formation energy has the Fermi level at the same method's conduction edge and has Kumagai and Oba's correction for a charge's images. A level (q/q′) is the Fermi level at which those charges' lowest forms tie. Unless they say otherwise, levels are counted from the same method's conduction edge in the perfect cell, with its atoms at rest, so a positive one is in the band. The valence edge is that cell's highest filled level, and a level under it means that the holes would rather be in the band. Two charges' forms may lie at different places, and what is calculated from both then includes the energy of that move. A site that has no such form, as one that traps nothing, has no value. At 30 sites of ten such defects in three compositions, r²SCAN's search was repeated with up to twice the starts and other random shakes. Of their 55 forms, 51 kept their energy within 0.05 eV. The other four differed by 0.3 to 0.5 eV (20 to 35% of r²SCAN's mean gap), two each way, so a search can miss a lower form. In cells four times as large, relaxed again in r²SCAN at the lower cutoff and with no new search, 55 formation energies moved by 0.13 eV, and 39 levels by 0.12 (root mean squares; both about 9% of that gap). Those of charged added O, of two holes and of two trapped electrons moved by up to 0.5. One lone hole spread further there. At the same structures, 16 r²SCAN levels differed in VASP by 0.04 eV, and 47 formation energies by 0.08 (root mean squares; 3 and 6% of that gap). From each method's conduction edge, 27 two-electron levels of added O, and of N, F or Cl in an O's place, lay on average 0.60 eV higher in r²SCAN than in the RPA with G₀W₀'s edge, and 0.42 higher in HSE06 (20 and 14% of G₀W₀'s gap). DD-PBE0's and HISS's differed from the RPA's by 2 and 4% of it (root mean squares). No energy or level of this defect in an amorphous film was compared with a measurement, so those and their trends with composition are unchecked. We found no sound measured energy of a peroxide of In, Ga or Zn. In crystals, the enthalpies of making Li₂O₂, SrO₂ and BaO₂ from their metals' oxides and O₂ were compared with measured ones, at 298 K and with r²SCAN's harmonic modes. HSE06's were too high by 0.29 eV for each added O (a root mean square; 49% of their size), which misses our bar of 0.2 eV, DD-PBE0's by 49%, HISS's by 41% and r²SCAN's by 27%. HSE06's changes between metals were off by 17% of the measured changes, within our bar of 50%. In crystalline β-Ga₂O₃ a spin resonance is put down to a hole that traps itself on one O, though that is disputed. r²SCAN's search found none there, which is a miss. HSE06's direct relaxation was added after that, and so doesn't count, but traps one, with its level 0.14 eV (3% of the gap) over the valence edge. HSE06's gap of amorphous InGaZnO₄ is 21% under measured ones, and DD-PBE0's and HISS's are 8 to 9% over."], "members": [{"member": "cell 1, site 145", "r²SCAN": 3.26, "HSE06": 3.67, "DD-PBE0": 4.96, "HISS": 4.43, "HSE06, relaxed": 3.7}, {"member": "cell 2, site 151", "r²SCAN": 3.74, "HSE06": 4.12, "DD-PBE0": 5.42, "HISS": 4.95, "HSE06, relaxed": 4.16}, {"member": "cell 3, site 144", "r²SCAN": 3.78, "HSE06": 4.12, "DD-PBE0": 5.4, "HISS": 4.95}, {"member": "cell 4, site 78", "r²SCAN": 3.41, "HSE06": 3.77, "DD-PBE0": 5.05, "HISS": 4.55, "HSE06, relaxed": 3.81}, {"member": "cell 5, site 138", "r²SCAN": 3.62, "HSE06": 3.98, "DD-PBE0": 5.29, "HISS": 4.76, "HSE06, relaxed": 4.0}, {"member": "cell 6, site 90", "r²SCAN": 3.24, "HSE06": 3.58, "DD-PBE0": 4.75, "HISS": 4.22, "HSE06, relaxed": 3.65}, {"member": "cell 7, site 79", "r²SCAN": 3.42, "HSE06": 3.72, "DD-PBE0": 4.99, "HISS": 4.5, "HSE06, relaxed": 3.77}, {"member": "cell 8, site 97", "r²SCAN": 3.66, "HSE06": 4.06, "DD-PBE0": 5.4, "HISS": 4.97, "HSE06, relaxed": 4.12}], "agreement": {"margin": 0.05, "all methods": {"on_each_member's_sign": {"agree": 8, "disagree": 0}, "on_each_pair's_order": {"agree": 21, "disagree": 0, "too_close_to_tell": 7}}, "HSE06 against r²SCAN": {"on_each_member's_sign": {"agree": 8, "disagree": 0}, "on_each_pair's_order": {"agree": 23, "disagree": 0, "too_close_to_tell": 5}, "mean_difference": 0.361, "mean_absolute_difference_as_percent_of_the_mean_size": 10.3, "mean_absolute_difference_in_changes_between_members_as_percent_of_their_mean_size": 16.7}, "DD-PBE0 against r²SCAN": {"on_each_member's_sign": {"agree": 8, "disagree": 0}, "on_each_pair's_order": {"agree": 21, "disagree": 0, "too_close_to_tell": 7}, "mean_difference": 1.64, "mean_absolute_difference_as_percent_of_the_mean_size": 46.7, "mean_absolute_difference_in_changes_between_members_as_percent_of_their_mean_size": 34.6}, "HISS against r²SCAN": {"on_each_member's_sign": {"agree": 8, "disagree": 0}, "on_each_pair's_order": {"agree": 22, "disagree": 0, "too_close_to_tell": 6}, "mean_difference": 1.15, "mean_absolute_difference_as_percent_of_the_mean_size": 32.7, "mean_absolute_difference_in_changes_between_members_as_percent_of_their_mean_size": 43.2}, "HSE06, relaxed against r²SCAN": {"on_each_member's_sign": {"agree": 7, "disagree": 0}, "on_each_pair's_order": {"agree": 17, "disagree": 0, "too_close_to_tell": 4}, "mean_difference": 0.409, "mean_absolute_difference_as_percent_of_the_mean_size": 11.7, "mean_absolute_difference_in_changes_between_members_as_percent_of_their_mean_size": 18.7}}}, {"quantity": "the formation energy at charge +1, in eV", "methods_and_checks": ["Plane-wave PAW DFT in our DFT code, in periodic amorphous cells of about 72 metal atoms that a learned potential quenched and r²SCAN relaxed. r²SCAN found the structures, and the hybrids are single points there. DD-PBE0 has 1/ε∞ of exact exchange, and HISS is a double range-separated hybrid. Each site is an O that was chosen for having the largest share of its cell's highest filled level in r²SCAN. \"HSE06, relaxed\" is no single point, but has each structure converged again in HSE06. At each charge DFT relaxed starting structures about the site. Where a first round of those gave a form of the wanted sort, with an even number of electrons, a learned potential proposed more. The lowest form of that sort was taken, which needn't be the lowest in the cell. Where hops were searched, it then settled, step by step, into any lower minimum that it reaches with its charge kept, either over less than 0.2 eV or, if that minimum is no hop away, by a way no higher than its lowest hop. The film wasn't annealed about it. No atom comes or goes, and charge 0 is the perfect film. At +2 two O are bonded, as a peroxide. The first starts lay within about 3.5 Å of the chosen O, and were followed wherever they relaxed to. At +1 one hole is trapped, within 4.2 Å of the chosen O, and may lie on other atoms. A single hole counts as trapped if two atoms have at least 0.45 of its spin in r²SCAN, by Hirshfeld's moments. r²SCAN tends to spread a hole, and to distort the film too little about it. It may find none where a hybrid would, and the hybrids' single points may bind one too weakly. That, or a missed form, would make the correlation energy U too low. So a hole was also relaxed in HSE06 directly, with the metals pushed back from one O near the defect, and the spin set there. It began from r²SCAN's lowest minimum, or from the form with no hole, and r²SCAN's starts may include its result. In \"HSE06, relaxed\", levels and comparisons between sites take the lower of the two forms, unless that hole went over 4.2 Å away. Where it's over 0.1 eV the lower, those comparisons leave out the other methods' values that involve this charge, as a film's means always do. They leave out those values in every method where HSE06's hole didn't stay at the defect, and r²SCAN's lies over 0.2 eV above one that spread or went elsewhere. A formation energy has the Fermi level at the same method's conduction edge and has Kumagai and Oba's correction for a charge's images. A level (q/q′) is the Fermi level at which those charges' lowest forms tie. Unless they say otherwise, levels are counted from the same method's conduction edge in the perfect cell, with its atoms at rest, so a positive one is in the band. The valence edge is that cell's highest filled level, and a level under it means that the holes would rather be in the band. Two charges' forms may lie at different places, and what is calculated from both then includes the energy of that move. A site that has no such form, as one that traps nothing, has no value. At 30 sites of ten such defects in three compositions, r²SCAN's search was repeated with up to twice the starts and other random shakes. Of their 55 forms, 51 kept their energy within 0.05 eV. The other four differed by 0.3 to 0.5 eV (20 to 35% of r²SCAN's mean gap), two each way, so a search can miss a lower form. In cells four times as large, relaxed again in r²SCAN at the lower cutoff and with no new search, 55 formation energies moved by 0.13 eV, and 39 levels by 0.12 (root mean squares; both about 9% of that gap). Those of charged added O, of two holes and of two trapped electrons moved by up to 0.5. One lone hole spread further there. At the same structures, 16 r²SCAN levels differed in VASP by 0.04 eV, and 47 formation energies by 0.08 (root mean squares; 3 and 6% of that gap). From each method's conduction edge, 27 two-electron levels of added O, and of N, F or Cl in an O's place, lay on average 0.60 eV higher in r²SCAN than in the RPA with G₀W₀'s edge, and 0.42 higher in HSE06 (20 and 14% of G₀W₀'s gap). DD-PBE0's and HISS's differed from the RPA's by 2 and 4% of it (root mean squares). No energy or level of this defect in an amorphous film was compared with a measurement, so those and their trends with composition are unchecked. We found no sound measured energy of a peroxide of In, Ga or Zn. In crystals, the enthalpies of making Li₂O₂, SrO₂ and BaO₂ from their metals' oxides and O₂ were compared with measured ones, at 298 K and with r²SCAN's harmonic modes. HSE06's were too high by 0.29 eV for each added O (a root mean square; 49% of their size), which misses our bar of 0.2 eV, DD-PBE0's by 49%, HISS's by 41% and r²SCAN's by 27%. HSE06's changes between metals were off by 17% of the measured changes, within our bar of 50%. In crystalline β-Ga₂O₃ a spin resonance is put down to a hole that traps itself on one O, though that is disputed. r²SCAN's search found none there, which is a miss. HSE06's direct relaxation was added after that, and so doesn't count, but traps one, with its level 0.14 eV (3% of the gap) over the valence edge. HSE06's gap of amorphous InGaZnO₄ is 21% under measured ones, and DD-PBE0's and HISS's are 8 to 9% over."], "members": [{"member": "cell 1, site 145", "HSE06, relaxed": 2.52}, {"member": "cell 2, site 151", "r²SCAN": 1.79, "HSE06": 2.26, "DD-PBE0": 2.9, "HISS": 2.66, "HSE06, relaxed": 2.19}, {"member": "cell 3, site 144", "r²SCAN": 1.61, "HSE06": 2.2, "DD-PBE0": 2.78, "HISS": 2.49, "HSE06, relaxed": 2.12}, {"member": "cell 4, site 78", "HSE06, relaxed": 2.15}, {"member": "cell 5, site 138", "r²SCAN": 1.57, "HSE06": 1.89, "DD-PBE0": 2.51, "HISS": 2.24, "HSE06, relaxed": 1.9}, {"member": "cell 6, site 90", "r²SCAN": 1.66, "HSE06": 2.06, "DD-PBE0": 2.68, "HISS": 2.45, "HSE06, relaxed": 2.04}, {"member": "cell 7, site 79", "HSE06, relaxed": 2.34}, {"member": "cell 8, site 97", "HSE06, relaxed": 2.32}], "agreement": {"margin": 0.05, "all methods": {"on_each_member's_sign": {"agree": 4, "disagree": 0}, "on_each_pair's_order": {"agree": 4, "disagree": 0, "too_close_to_tell": 2}}, "r²SCAN against HSE06, relaxed": {"on_each_member's_sign": {"agree": 4, "disagree": 0}, "on_each_pair's_order": {"agree": 4, "disagree": 0, "too_close_to_tell": 2}, "mean_difference": -0.405, "mean_absolute_difference_as_percent_of_the_mean_size": 19.6, "mean_absolute_difference_in_changes_between_members_as_percent_of_their_mean_size": 58.9}, "HSE06 against HSE06, relaxed": {"on_each_member's_sign": {"agree": 4, "disagree": 0}, "on_each_pair's_order": {"agree": 6, "disagree": 0}, "mean_difference": 0.04, "mean_absolute_difference_as_percent_of_the_mean_size": 2.2, "mean_absolute_difference_in_changes_between_members_as_percent_of_their_mean_size": 33.7}, "DD-PBE0 against HSE06, relaxed": {"on_each_member's_sign": {"agree": 4, "disagree": 0}, "on_each_pair's_order": {"agree": 6, "disagree": 0}, "mean_difference": 0.655, "mean_absolute_difference_as_percent_of_the_mean_size": 31.8, "mean_absolute_difference_in_changes_between_members_as_percent_of_their_mean_size": 33.7}, "HISS against HSE06, relaxed": {"on_each_member's_sign": {"agree": 4, "disagree": 0}, "on_each_pair's_order": {"agree": 5, "disagree": 0, "too_close_to_tell": 1}, "mean_difference": 0.398, "mean_absolute_difference_as_percent_of_the_mean_size": 19.3, "mean_absolute_difference_in_changes_between_members_as_percent_of_their_mean_size": 45.3}}}]}